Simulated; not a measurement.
{"formula": "CaNiPaS4", "space_group": "P2_1/m", "property": "optical response and colour of a metal", "method": {"name": "r²SCAN", "program": "dft", "known_error": "In our tests on 21 metals, its reflectance near 633 nm missed the measured one by 4 percentage points in the median, but by 19 to 28 in copper, TiN and AuAl₂, and in an earlier test by 38 in VN."}, "notes": ["The spectrum is that of independent particles, without local fields or spin–orbit coupling. The free electrons' damping isn't calculated, but taken as 0.1 eV. The transitions between bands are smeared by 0.1 eV, and their lifetimes, which would smooth peaks and dips, are left out.", "A reflectance is a flat surface's at normal incidence, and the colour is that of its mirror reflection in daylight. They and ε are means over polarisations. The film is free-standing and has that mean ε, and the sunlight is AM1.5G. The sphere is far smaller than the wavelength, and a value for a range is a mean over photon energy. The dip is the lowest clear local minimum from 390 to 750 nm, and its place is only rough.", "The lowest plasmon is taken as the first energy at which ε₁ rises through zero with an ε₂ under 2, or under 5 if that zero is sharp. The strongest peak of energy loss can lie far higher. Over 8 eV ε₁ often grazes zero, so the plasmon can be many eV wide, and another zero could have counted. Its energy hasn't been tested against measurement.", "The remaining notes are on the crystal's structure and ground state.", "Few compounds of Pa have been made, so a missing competing phase is likelier than usual.", "r²SCAN puts the filled 5f levels of protactinium too high and the empty ones too low, which can close a gap."], "values": {"unscreened_plasma_energy_of_free_electrons_eV": 2.02, "least_unscreened_plasma_energy_over_polarisations_eV": 0.23, "polarisation_of_plasmon_and_onset": "in the direction in which the crystal conducts best", "lowest_plasmon_eV": 18.43, "interband_onset_eV": null, "reflectance_percent": {"450 nm": 26, "550 nm": 32, "633 nm": 38, "650 nm": 37}, "permittivity_at_633_nm": {"ε1": 5.0, "ε2": 10}, "dip_in_reflectance": {"wavelength_nm": 420, "reflectance_percent": 23}, "interband_ε2": {"0.5 eV": 0.87, "0.75 eV": 6.7, "1 eV": 9.1, "1.25 eV": 9.6, "1.5 eV": 11, "2 eV": 10, "3 eV": 4.1, "5 eV": 5.6}, "colour_CIELAB": {"L*": 64, "a*": 2, "b*": 8, "C*": 9}, "sunlight_absorbed_by_an_opaque_piece_percent": 64, "daylight_through_a_10_nm_film_percent": 48, "width_of_hyperbolic_range_eV": 0.29, "absorption_of_a_small_sphere_in_water_um2_per_um3": {"400 to 700 nm": 16, "700 to 1350 nm": 5.8}, "mean_interband_ε2_from_800_to_2500_nm": 8.1}, "structure": {"cell": {"a": 6.374, "b": 5.793, "c": 7.829, "beta": 106.37}, "sites": [["Ca", "2e", 0.2374, 0.25, 0.4396], ["Ni", "2e", 0.7361, 0.25, 0.8322], ["Pa", "2e", 0.2456, 0.25, 0.9381], ["S", "2e", 0.9327, 0.25, 0.1058], ["S", "2e", 0.9336, 0.25, 0.6341], ["S", "4f", 0.4866, 0.5112, 0.7621]], "relaxed_in": "r²SCAN", "starting_structure": "a calculated one from the Alexandria database"}, "ground_state": {"method": "r²SCAN", "program": "dft", "energy_above_hull_meV_per_atom": 66, "magnetic_order": "none"}, "notes_on_the_results": {"notes": ["The free electrons' plasma energy is 2.02 eV (3.5 along b, 0.4 at 36° from a and 0.2 at 52° from c). The plasmon is given for light polarised in the direction in which the crystal conducts best. That polarisation's ε₁ first rises through zero at 0.69 eV, but with an ε₂ of 12 that is too damped to count as a plasmon. The lowest zero that is sharp, or has little loss, is the plasmon at 18.43 eV.", "Up to 8 eV, the mean ε₂ of the transitions between bands has local peaks of 11 at 1.5 eV and 7.5 at 7.3 eV. For light polarised in the direction in which the crystal conducts best, the ε₂ of the transitions between bands is already over 1 at 0.3 eV, the lowest energy that is looked at, so no onset is given. A clear window, in which it stays under 1 just above the plasmon, is looked for only where the plasmon lies under 5 eV.", "At 633 nm, depending on the polarisation, the reflectance runs from 33 to 40%, a contrast of 8 points by the unrounded values.", "Between 0.5 and 5 eV, a small sphere of it in water absorbs with its most prominent peak at 2.68 eV, where its cross-section for each volume is 23 μm² per μm³ and ε is −1.0 + 5.9i for the polarisation that absorbs most. By 5 eV that cross-section has risen further, to 35. The sphere's plasmon needs ε₁ near −3.5 and a small ε₂.", "From 0.3 eV, the lowest energy that is looked at, to 0.59 eV the crystal is hyperbolic: ε₁ is negative for one polarisation and positive for another, and in both larger in size than ε₂. The loss matters least at 0.40 eV, where ε is −54 + 18i along b and 17 + 0.29i at 6° from a. Its upper end is set by the negative ε₁, and just beyond it ε is −9.1 + 9.4i along b.", "Correlation, which makes the electrons of a narrow f band heavier, is left out, so the real plasma energies are probably lower. Its free electrons move almost only along one direction. Such a metal often opens a gap by a Peierls distortion, which needs a larger cell or less symmetry than the relaxation allows. r²SCAN misplaces the f levels of Pa, so the transitions from or to them are unreliable."]}, "run_times": {"this_property": ["r²SCAN single point with independent-particle optics (14 atoms, 200 k-points, 100-point k-mesh for the optics, 190 bands, k·p interpolation between the k-points): 51 s on 16 vCPUs (Intel Xeon)."]}}